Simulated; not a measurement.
{"formula": "Sr2Au3Zn5", "space_group": "Ibam", "property": "optical response and colour of a metal", "method": {"name": "r²SCAN", "program": "dft", "known_error": "In our tests on 21 metals, its reflectance near 633 nm missed the measured one by 4 percentage points in the median, but by 19 to 28 in copper, TiN and AuAl₂, and in an earlier test by 38 in VN."}, "notes": ["The spectrum is that of independent particles, without local fields or spin–orbit coupling. The free electrons' damping isn't calculated, but taken as 0.1 eV. The transitions between bands are smeared by 0.1 eV, and their lifetimes, which would smooth peaks and dips, are left out.", "A reflectance is a flat surface's at normal incidence, and the colour is that of its mirror reflection in daylight. They and ε are means over polarisations. The film is free-standing and has that mean ε, and the sunlight is AM1.5G. The sphere is far smaller than the wavelength, and a value for a range is a mean over photon energy.", "r²SCAN puts the filled d bands of Au too high, so any transitions from them begin too low, in a true metal by some tenths of an eV.", "The lowest plasmon is taken as the first energy at which ε₁ rises through zero with an ε₂ under 2, or under 5 if that zero is sharp. The strongest peak of energy loss can lie far higher. Over 8 eV ε₁ often grazes zero, so the plasmon can be many eV wide, and another zero could have counted. Its energy hasn't been tested against measurement."], "structure": {"cell": {"a": 10.646, "b": 12.513, "c": 6.276}, "sites": [["Sr", "8j", 0.2345, 0.1258, 0], ["Au", "4a", 0, 0, 0.25], ["Au", "8j", 0.1485, 0.3844, 0], ["Zn", "4b", 0.5, 0, 0.25], ["Zn", "8g", 0, 0.2738, 0.25], ["Zn", "8j", 0.1096, 0.8606, 0]], "relaxed_in": "r²SCAN", "starting_structure": "a calculated one from the Alexandria database"}, "values": {"unscreened_plasma_energy_of_free_electrons_eV": 4.6, "least_unscreened_plasma_energy_over_polarisations_eV": 4.13, "polarisation_of_plasmon_and_onset": "along c", "lowest_plasmon_eV": 10.3, "interband_onset_eV": null, "reflectance_percent": {"450 nm": 71, "550 nm": 71, "633 nm": 72, "650 nm": 73}, "permittivity_at_633_nm": {"ε1": -15, "ε2": 15}, "interband_ε2": {"0.5 eV": 91, "0.75 eV": 51, "1 eV": 34, "1.25 eV": 29, "1.5 eV": 23, "2 eV": 15, "3 eV": 4.9, "5 eV": 4.7}, "plasmonic_quality_−ε1/ε2_at_633_nm": 0.96, "colour_CIELAB": {"L*": 88, "a*": 1, "b*": 0, "C*": 1}, "sunlight_absorbed_by_an_opaque_piece_percent": 26, "daylight_through_a_10_nm_film_percent": 29, "width_of_hyperbolic_range_eV": 0.0, "absorption_of_a_small_sphere_in_water_um2_per_um3": {"400 to 700 nm": 20, "700 to 1350 nm": 3.8}, "mean_interband_ε2_from_800_to_2500_nm": 41}, "ground_state": {"method": "r²SCAN", "program": "dft", "energy_above_hull_meV_per_atom": 17, "magnetic_order": "none"}, "notes_on_the_results": {"notes": ["The free electrons' plasma energy is 4.60 eV (4.1 along a, 4.6 along b and 5.0 along c). The plasmon is given for light polarised along c, where the crystal conducts best. With the transitions between bands, the lowest plasmon lies at 10.30 eV, where that polarisation's ε₁ rises through zero and ε₂, with the free electrons' part, is 1.3.", "Up to 8 eV, the mean ε₂ of the transitions between bands has a local peak of 4.7 at 5.0 eV. For light polarised along c, the ε₂ of the transitions between bands is already over 1 at 0.3 eV, the lowest energy that is looked at, so no onset is given. A clear window, in which it stays under 1 just above the plasmon, is looked for only where the plasmon lies under 5 eV.", "At 633 nm, depending on the polarisation, it reflects 71% along a, 74% along b and 72% along c, a contrast of 4 points by the unrounded values.", "Between 0.5 and 5 eV, a small sphere of it in water absorbs with its most prominent peak at 3.56 eV, where its cross-section for each volume is 118 μm² per μm³ and ε is −3.0 + 2.9i for the polarisation that absorbs most. The sphere's plasmon needs ε₁ near −3.5 and a small ε₂.", "From 4.63 eV to 4.93 eV, ε₁ is negative for one polarisation and positive for another, and that is the widest of several such stretches. But to count as hyperbolic it has to be larger in size than ε₂ in both, and no such range is 0.05 eV wide. Within that stretch it comes nearest at 4.76 eV, where ε is −0.47 + 5.3i along a, 0.23 + 3.9i along b and −0.59 + 4.6i along c."]}, "run_times": {"this_property": ["r²SCAN single point with independent-particle optics (20 atoms, 144 k-points, 278 bands, k·p interpolation between the k-points): 90 s on 16 vCPUs (AMD EPYC)."]}}